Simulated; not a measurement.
{"formula": "SrGaO(BO3)", "space_group": "Pccn", "property": "core-level shift in X-ray photoemission", "of": {"line": "B 1s", "reference": "ZrB₂, in space group 191"}, "method": {"name": "r²SCAN without spin–orbit coupling, with a core electron taken out of one atom in a supercell of 112 atoms, and the valence electrons relaxed (ΔSCF). Our own script subtracts the reference crystal's result", "program": "VASP 6.6.1, with our DFT code and pydefect 0.10.1 for a charged supercell's images", "known_error": "In our tests on 16 lines of oxides with a gap, 11 shifts were 0.4 to 1.5 eV above the measured ones, by 1.1 on average, and the others, which were Ti's and those of the narrow-gap Bi₂O₂Se, were up to 0.8 below them."}, "notes": ["The hole leaves the supercell charged. The screening part includes a correction of +0.60 eV for its periodic images, with the electrons' permittivity of 2.6 to 2.8 that our DFT code gives in r²SCAN.", "Counted from the valence band's top, as the known error's measurements of such crystals are too, a shift tells as much of that top as of the atom's charge. Counted from the Fermi level, as most spectra are, the line would lie higher by up to that top's real distance from the conduction band. The top is r²SCAN's, whose error differs between kinds of state, so a small shift between two crystals with unlike tops may be the functional's.", "A positive shift is a higher binding energy than the reference's. The initial-state part is from the level's depth in the ground state, and the screening part is positive where the hole is screened less well than in the reference. Satellites, vibrations and surfaces are left out.", "The level's depth is from the crystal's own cell, and the screening part from two runs of the supercell with the same settings, with the hole and without. There the hole's atom is a species of its own, and the others may have softer PAW files.", "The reference was calculated at its measured structure.", "The remaining notes are on the crystal's structure and ground state.", "The gap in r²SCAN is typically 20 to 30% too narrow, by our tests."], "structure": {"cell": {"a": 8.943, "b": 15.324, "c": 5.809}, "sites": [["Sr", "8e", 0.1171, 0.1489, 0.1121], ["Ga", "8e", 0.2387, 0.5512, 0.1292], ["B", "8e", 0.019, 0.6437, 0.8671], ["O", "8e", 0.0708, 0.6177, 0.0818], ["O", "8e", 0.0969, 0.6236, 0.6676], ["O", "8e", 0.1113, 0.1893, 0.6484], ["O", "8e", 0.2259, 0.0196, 0.8812]], "relaxed_in": "r²SCAN", "starting_structure": "a measured one from the Crystallography Open Database"}, "values": {"binding_energy_from_the_valence_band_top_eV": 188.91, "binding_energy_shift_eV": 1.01, "initial_state_part_eV": -2.08, "screening_part_eV": 3.09, "counted_from": "the valence band's top", "reference_counted_from": "the Fermi level"}, "ground_state": {"method": "r²SCAN", "program": "our DFT code", "energy_above_hull_meV_per_atom": 0, "magnetic_order": "none"}, "run_times": {"this_property": ["Our DFT code, r²SCAN DFPT permittivity and Born charges with their ground state (56 atoms, 12 k-points, further k-points of its own for the field's response): 64 s on 16 vCPUs (AMD EPYC).", "pydefect, image-charge correction: 2 s on 4 vCPUs (AMD EPYC).", "Its runs, timed or not, include those on its reference."]}}